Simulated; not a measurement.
{"formula": "Y3FeTe", "space_group": "P2_1/m", "property": "magnetic ordering temperature, exchange couplings and magnons", "method": {"name": "r²SCAN linear response, with a classical Monte Carlo", "program": "The DFT code and UppASD 6.0.2"}, "notes": ["These values belong to the calculated collinear order, which may well not be the real one, and another order would have others.", "The spins are turned slightly, with all the electrons free to relax, and the energy is mapped on E = −Σ J e·e over pairs of unit vectors, so a positive J favours parallel spins.", "The Curie–Weiss temperature is much rougher than an ordering temperature, and can have the wrong sign where couplings compete.", "A coupling's neighbours are the number of such pairs that an atom of its first site has, on average.", "An element's sites are numbered as they come in the structure.", "The values leave out spin–orbit coupling.", "The remaining notes are on the crystal's structure and ground state.", "r²SCAN+rVV10 can give a metal moments that are too large, or that the real one lacks, and can choose the wrong order."], "caution": "Some of these results are doubtful; see the notes after them.", "structure": {"cell": {"a": 8.335, "b": 3.938, "c": 8.43, "beta": 108.17}, "sites": [["Y", "2e", 0.0677, 0.25, 0.231], ["Y", "2e", 0.315, 0.25, 0.9268], ["Y", "2e", 0.6747, 0.25, 0.4107], ["Fe", "2e", 0.0629, 0.25, 0.577], ["Te", "2e", 0.6244, 0.25, 0.7677]], "relaxed_in": "r²SCAN+rVV10", "starting_structure": "a calculated one from the Alexandria database"}, "values": {"neel_temperature_K": 361, "mean_field_temperature_K": 696, "curie_weiss_temperature_K": 588, "model_keeps_the_order": true, "magnon_bandwidth_meV": 518, "fastest_magnon_speed_km_per_s": 30, "mean_spins_with_what_they_induce_μB": {"Fe": 1.44}, "chief_couplings": [{"pair": "Fe–Fe", "distance_Å": 2.41, "neighbours": 2, "spins": "parallel", "J_meV": 72.3}, {"pair": "Fe–Fe", "distance_Å": 3.94, "neighbours": 2, "spins": "parallel", "J_meV": -17.8}, {"pair": "Fe–Fe", "distance_Å": 6.07, "neighbours": 2, "spins": "parallel", "J_meV": 22.2}, {"pair": "Fe–Fe", "distance_Å": 7.88, "neighbours": 2, "spins": "parallel", "J_meV": 12.1}, {"pair": "Fe–Fe", "distance_Å": 8.43, "neighbours": 2, "spins": "opposed", "J_meV": -3.5}, {"pair": "Fe–Fe", "distance_Å": 9.22, "neighbours": 4, "spins": "opposed", "J_meV": -1.4}, {"pair": "Fe–Fe", "distance_Å": 9.94, "neighbours": 2, "spins": "parallel", "J_meV": -10.4}]}, "ground_state": {"method": "r²SCAN+rVV10", "program": "dft", "energy_above_hull_meV_per_atom": 48, "magnetic_order": "antiferromagnetic"}, "notes_on_the_results": {"notes": ["With all its spins parallel, the crystal lies 28 meV per spin above this order in r²SCAN+rVV10, which is far more than in the model. So its spins don't follow the model, and none of these values can be relied on.", "In this calculation it is a metal. The moments on Y1 (0.40 μB), Y2 (0.14 μB) and Y3 (0.42 μB) count as induced, and not as spins. Induced moments are by Hirshfeld's partitioning.", "All of one atom's couplings add up to: Fe +180 meV. In such a sum each counts as positive where it favours this order. The model fades them out between 12 and 24 Å, and each sum is of the faded ones, though the chief couplings are given whole. In the model, parallel spins lie 14 meV per spin above this order, with the structure held.", "In the model this order is stable against every small turn, so no spiral, canting or other order lies lower.", "Couplings that oppose this order cancel 31% of those that favour it. The Monte Carlo's figure is sensitive to errors in that share.", "The magnons are from linear spin-wave theory without anisotropy. The long waves' speed in the slowest direction couldn't be settled. The higher magnons would be broadened by the electrons' spin flips.", "The response is on a k-mesh of 192 points, with a smearing of 0.1 eV.", "A metal's distant couplings converge slowly. In our test on 142 metals of up to 16 atoms, by the force theorem, a k-mesh 1.5 times as fine, with the couplings faded out by 36 Å, changed the mean-field temperature by a median 1%. It changed those stiffnesses and magnon speeds that we would give as values by a median 3%, and one in ten by over 14%, and it reversed the order's stability against small turns in 9 of the metals."]}, "run_times": {"this_property": ["r²SCAN single point (20 atoms, 36 k-points, spin-polarised, light settings): 11 s on 16 vCPUs (AMD EPYC).", "r²SCAN single point with exchange couplings (20 atoms, 192 k-points, spin-polarised): 7.4 min on 60 vCPUs (Intel Xeon).", "UppASD, classical Heisenberg Monte Carlo temperature scan with the model's ground state and spin waves (4 spins and 856 couplings per cell, supercells of some thousands of spins): 6.7 min on 2 vCPUs (AMD EPYC).", "Together these used 7.7 vCPU-hours."]}}